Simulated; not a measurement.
{"material": "amorphous SiO₂/largely crystalline HfO₂ with an oxide layer of Ti", "family": "dipole layers between amorphous silica and largely crystalline hafnia", "design": {"dopant": "Ti", "codopant": null, "share": 50}, "added_cations_1e14_per_cm2": {"Ti": 7.26}, "method": "Learned potentials made this structure. NEP89 quenched the two films, and PET-MAD relaxed them, and then, with every mass set to 25 u, melted the middle of the stack at 5000 K, held it at 3200 K for 4.5 ps, cooled it to 1400 K in 9 ps and then to 100 K, and relaxed it. r²SCAN at 500 eV (PAW, Γ point, dipole correction) then relaxed it for up to 12 steps, towards 0.12 eV/Å. Atoms tagged 0 stayed where the potentials put them, and those tagged 2 moved as one body. The undoped stacks' and crystalline oxides' values were calculated beforehand in the DFT code, with the same PAW files. A threshold shift is the vacuum step of a blank, which is the same stack with a layer of HfO₂, less this stack's.", "check_against_measurements": "This method missed its check: for six elements, differences between mean shifts were 0.32 V off, where 0.25 was allowed and predicting no change gives 0.44. That supports a large change's direction, and not its size. The other quantities are unchecked. Measured with Ti alone, in other stacks: about +0.25 V for 1 nm of its oxide (Maeng et al., Applied Physics Letters 96, 082905, 2010).", "limits": "There is no silicon channel, gate metal or fixed charge, and the layer was put at the interface by hand. The potentials have no explicit long-range electrostatics. PET-MAD's energies favour large dipoles more than r²SCAN's do, so it probably exaggerates differences between layers. The slab's free faces can set its gap. The melt's height is fixed by an assumed volume for each oxide, which the added thickness mostly repeats.", "note": "This is one small glass. Its step scatters from glass to glass by 0.6 to 1.2 V, depending on the layer, so only the mean of many is a prediction. A state's shares are as the DFT code divides it among the atoms, and another division would give other shares.", "zero_of_the_shifts": "The blank only adds HfO₂ to HfO₂, which should shift nothing, yet its vacuum step lies 0.26 ± 0.05 V from that of the stack with no layer, for an unknown cause. So the zero of these shifts is unsure by about that much, and those from the blank were mostly more negative than the measured ones. This layer's mean shift is negative from the blank and positive from the stack with no layer, so the calculation doesn't show which way it moves a threshold.", "threshold_shift_of_all_cells_V": {"mean": -0.029, "standard_error": 0.062, "cells": 127, "mean_from_the_stack_with_no_layer": 0.234}, "r2SCAN": {"vacuum_step_hafnia_less_silica_eV": -1.31, "slab_gap_eV": 3.271, "highest_filled_state_shares": {"O": 0.95, "Si": 0.0, "Hf": 0.04, "Ti": 0.0}, "lowest_empty_state_shares": {"O": 0.19, "Si": 0.0, "Hf": 0.03, "Ti": 0.78}, "threshold_shift_V": 0.514, "largest_force_left_eV_per_angstrom": 0.05, "dopants": {"Ti": {"effective_coordination_number": 4.48, "oxygen_bond_angstrom": 1.863, "share_of_its_oxygens_on_Si": 0.35, "share_of_its_oxygens_on_Hf": 0.61}}, "Si_O_Si_bridges": 41, "oxygens_on_one_Si": 14, "O_O_bonds": 0}, "structure_from_the_learned_potentials": {"cell_angstrom": [10.5, 10.5, 29.0], "elements": "O Si O O Si O O O Si O O O Si Si O O Si O O Si Si Si O O O O O O O Si Si O O Si O Si Si O Si O O O O O O O Si O O Si O Si O Si O Si O O O Si O O O Si O O Si Si O O O O O O Hf O O Hf O Hf O Hf O O Hf O O O O O O Hf O O Hf Hf O O Hf O Hf O O O O O O Hf Hf Hf O Hf O Hf Hf O Hf O O O O Hf O O O Hf Hf O O Hf O O O Hf O O Hf O O O Hf O O O O O Ti O O O O Ti O O O Ti O O O Ti O Ti Ti Ti O Ti O O", "tags": "111010011110011110000000011011011100110100001000111110100110100100001011222122221211212122112121111122112111112221121122112212211222121112221221111111111111111111111111", "positions_angstrom": [[10.296, 10.098, 12.432], [9.502, 8.717, 12.664], [5.971, 6.149, 9.27], [5.727, 4.44, 7.437], [3.9, 7.577, 11.856], [9.86, 3.636, 6.038], [4.069, 10.345, 7.776], [8.979, 5.871, 10.373], [0.551, 0.928, 12.008], [6.816, 3.686, 9.698], [6.555, 9.525, 11.053], [3.89, 1.062, 5.434], [5.192, 7.603, 6.222], [6.92, 10.45, 9.785], [0.793, 4.662, 10.164], [3.12, 5.842, 9.322], [1.5, 5.972, 9.412], [2.062, 2.992, 5.786], [9.553, 6.292, 6.196], [6.739, 4.906, 8.595], [4.602, 10.347, 6.231], [10.162, 10.208, 6.663], [0.714, 2.523, 7.974], [4.682, 3.587, 5.349], [3.867, 2.398, 7.692], [3.995, 4.896, 14.843], [2.158, 0.628, 12.211], [0.279, 1.008, 5.866], [8.935, 2.384, 8.76], [9.645, 7.322, 10.077], [3.622, 2.554, 6.072], [0.78, 7.189, 10.268], [3.404, 3.011, 12.376], [0.091, 3.013, 17.551], [6.201, 0.14, 6.398], [4.479, 6.776, 9.065], [0.109, 5.977, 13.733], [0.386, 1.39, 10.474], [4.22, 1.172, 8.718], [3.432, 1.46, 10.111], [7.399, 4.626, 5.461], [4.439, 8.884, 5.524], [8.222, 4.952, 7.908], [5.248, 6.187, 5.427], [5.752, 0.933, 9.2], [1.017, 6.368, 7.903], [5.783, 4.693, 5.845], [9.318, 7.638, 8.531], [10.38, 7.531, 13.309], [9.875, 4.698, 11.044], [4.5, 0.442, 12.427], [3.51, 1.525, 11.743], [8.211, 9.019, 13.612], [8.778, 4.847, 6.362], [7.79, 1.128, 10.55], [7.301, 9.563, 6.901], [8.658, 9.953, 6.122], [0.28, 2.041, 13.121], [4.024, 10.163, 14.973], [10.303, 7.266, 7.287], [8.77, 2.731, 14.822], [10.142, 0.188, 8.218], [4.367, 7.405, 7.592], [8.014, 2.654, 10.047], [7.586, 9.566, 8.504], [0.325, 8.695, 6.633], [10.347, 1.604, 8.985], [0.586, 2.57, 6.358], [9.009, 3.349, 11.111], [6.732, 8.081, 6.499], [9.051, 8.348, 11.144], [4.358, 7.823, 10.311], [8.808, 9.48, 21.636], [5.308, 6.757, 21.835], [1.809, 8.232, 23.221], [7.102, 8.223, 19.634], [3.55, 1.836, 23.645], [0.055, 0.395, 22.115], [5.302, 4.228, 21.639], [0.055, 5.644, 22.122], [2.144, 5.524, 17.884], [5.311, 8.231, 23.226], [3.661, 5.544, 20.004], [0.082, 5.102, 20.09], [7.056, 0.393, 22.122], [0.615, 2.54, 16.108], [7.054, 1.833, 23.65], [5.412, 7.84, 17.858], [0.058, 9.527, 23.588], [1.806, 6.757, 21.833], [6.918, 5.544, 19.916], [9.172, 8.839, 19.477], [1.805, 1.508, 21.829], [6.841, 1.071, 13.515], [8.802, 2.98, 23.226], [1.84, 9.641, 19.54], [3.607, 0.296, 19.962], [1.662, 5.509, 13.748], [3.517, 1.576, 18.176], [6.016, 3.344, 15.381], [1.803, 2.979, 23.222], [7.062, 9.527, 23.598], [8.485, 9.892, 17.977], [4.774, 8.359, 13.016], [3.558, 7.087, 23.645], [2.518, 8.353, 12.183], [3.578, 3.036, 19.591], [5.4, 3.986, 19.506], [8.745, 4.516, 19.314], [6.271, 9.759, 13.004], [0.055, 1.832, 23.646], [3.556, 5.644, 22.12], [8.807, 6.758, 21.834], [3.593, 6.759, 18.196], [1.92, 4.4, 19.495], [8.805, 1.51, 21.833], [1.183, 9.158, 16.44], [10.018, 8.018, 16.248], [3.56, 9.53, 23.597], [0.06, 7.085, 23.649], [4.895, 10.391, 17.732], [7.366, 1.436, 18.387], [5.314, 9.478, 21.64], [5.306, 1.506, 21.836], [9.015, 6.863, 18.784], [8.809, 8.231, 23.223], [7.056, 5.643, 22.123], [0.646, 8.447, 18.519], [3.398, 2.704, 16.531], [3.556, 0.394, 22.119], [7.046, 4.276, 23.6], [1.812, 9.478, 21.636], [7.805, 5.157, 17.552], [5.302, 2.981, 23.225], [6.774, 0.308, 19.914], [0.016, 10.398, 20.059], [8.286, 9.296, 15.986], [8.797, 4.23, 21.642], [7.06, 7.083, 23.651], [1.803, 4.228, 21.639], [5.318, 9.305, 19.499], [0.048, 4.275, 23.596], [3.551, 4.278, 23.597], [6.325, 9.133, 15.301], [9.832, 5.669, 15.116], [9.978, 0.019, 15.574], [9.309, 6.219, 16.773], [3.047, 8.147, 16.659], [1.328, 2.686, 18.565], [7.719, 7.386, 16.635], [9.204, 2.447, 18.236], [7.128, 2.023, 14.97], [1.679, 9.479, 14.528], [3.453, 8.26, 19.554], [10.013, 5.034, 12.589], [7.014, 6.797, 18.32], [2.035, 0.101, 17.705], [5.513, 2.418, 18.066], [10.196, 4.601, 17.621], [4.742, 9.228, 16.269], [7.263, 3.077, 19.659], [4.619, 3.961, 16.281], [10.204, 1.701, 14.828], [3.207, 4.721, 13.256], [7.351, 0.873, 16.368], [3.02, 9.673, 13.383], [3.901, 5.981, 12.161], [5.015, 5.178, 17.78]]}, "structure_after_r2SCAN": {"cell_angstrom": [10.5, 10.5, 29.0], "elements": "O Si O O Si O O O Si O O O Si Si O O Si O O Si Si Si O O O O O O O Si Si O O Si O Si Si O Si O O O O O O O Si O O Si O Si O Si O Si O O O Si O O O Si O O Si Si O O O O O O Hf O O Hf O Hf O Hf O O Hf O O O O O O Hf O O Hf Hf O O Hf O Hf O O O O O O Hf Hf Hf O Hf O Hf Hf O Hf O O O O Hf O O O Hf Hf O O Hf O O O Hf O O Hf O O O Hf O O O O O Ti O O O O Ti O O O Ti O O O Ti O Ti Ti Ti O Ti O O", "tags": "111010011110011110000000011011011100110100001000111110100110100100001011222122221211212122112121111122112111112221121122112212211222121112221221111111111111111111111111", "positions_angstrom": [[10.498, 10.226, 12.427], [9.638, 8.882, 12.593], [5.963, 6.136, 9.279], [5.727, 4.44, 7.437], [4.04, 7.725, 11.786], [9.86, 3.636, 6.038], [4.069, 10.345, 7.776], [8.984, 5.974, 10.456], [0.704, 1.064, 11.976], [6.816, 3.689, 9.697], [6.643, 9.547, 11.093], [3.89, 1.062, 5.434], [5.192, 7.603, 6.222], [6.939, 10.452, 9.796], [0.776, 4.702, 10.148], [3.12, 5.875, 9.353], [1.5, 6.001, 9.412], [2.062, 2.992, 5.786], [9.553, 6.292, 6.196], [6.739, 4.906, 8.595], [4.602, 10.347, 6.231], [10.162, 10.208, 6.663], [0.714, 2.523, 7.974], [4.682, 3.587, 5.349], [3.867, 2.398, 7.692], [4.198, 5.226, 14.722], [2.309, 0.808, 12.2], [0.279, 1.008, 5.866], [8.946, 2.401, 8.764], [9.675, 7.396, 10.082], [3.622, 2.554, 6.072], [0.808, 7.236, 10.254], [3.582, 3.172, 12.339], [0.364, 3.423, 17.398], [6.201, 0.14, 6.398], [4.479, 6.776, 9.065], [0.25, 6.122, 13.633], [0.455, 1.441, 10.443], [4.22, 1.172, 8.718], [3.446, 1.582, 10.078], [7.399, 4.626, 5.461], [4.439, 8.884, 5.524], [8.222, 4.952, 7.908], [5.248, 6.187, 5.427], [5.742, 0.908, 9.225], [1.017, 6.368, 7.903], [5.783, 4.693, 5.845], [9.318, 7.638, 8.531], [10.503, 7.658, 13.178], [9.883, 4.763, 11.058], [4.664, 0.6, 12.293], [3.646, 1.692, 11.691], [8.398, 9.262, 13.576], [8.778, 4.847, 6.362], [7.806, 1.156, 10.54], [7.301, 9.563, 6.901], [8.658, 9.953, 6.122], [0.45, 2.254, 13.006], [4.305, 10.421, 14.767], [10.303, 7.266, 7.287], [8.97, 3.0, 14.67], [10.142, 0.188, 8.218], [4.367, 7.405, 7.592], [8.031, 2.683, 10.052], [7.586, 9.566, 8.504], [0.325, 8.695, 6.633], [10.347, 1.604, 8.985], [0.586, 2.57, 6.358], [9.009, 3.417, 11.108], [6.732, 8.081, 6.499], [9.157, 8.528, 11.084], [4.432, 7.922, 10.224], [9.091, 9.897, 21.496], [5.592, 7.174, 21.695], [2.093, 8.648, 23.08], [7.377, 8.628, 19.528], [3.834, 2.252, 23.504], [0.339, 0.812, 21.974], [5.585, 4.645, 21.498], [0.339, 6.061, 21.981], [2.442, 5.89, 17.727], [5.594, 8.648, 23.085], [3.933, 5.952, 19.864], [0.368, 5.516, 19.955], [7.34, 0.81, 21.982], [0.869, 2.996, 15.934], [7.338, 2.25, 23.51], [5.69, 8.217, 17.764], [0.342, 9.943, 23.448], [2.09, 7.174, 21.693], [7.19, 5.941, 19.788], [9.44, 9.246, 19.368], [2.089, 1.924, 21.688], [6.975, 1.301, 13.429], [9.086, 3.397, 23.085], [2.123, 10.039, 19.408], [3.882, 0.706, 19.822], [1.808, 5.679, 13.633], [3.792, 1.961, 18.037], [6.299, 3.74, 15.236], [2.086, 3.396, 23.082], [7.345, 9.944, 23.458], [8.762, 10.259, 17.844], [4.886, 8.507, 12.964], [3.842, 7.504, 23.504], [2.653, 8.509, 12.078], [3.857, 3.446, 19.426], [5.686, 4.37, 19.366], [9.026, 4.91, 19.203], [6.372, 9.962, 13.031], [0.338, 2.249, 23.506], [3.84, 6.061, 21.979], [9.091, 7.174, 21.694], [3.878, 7.128, 18.078], [2.196, 4.794, 19.353], [9.089, 1.927, 21.692], [1.404, 9.508, 16.364], [10.262, 8.343, 16.112], [3.844, 9.946, 23.456], [0.343, 7.502, 23.509], [5.146, 10.768, 17.59], [7.642, 1.831, 18.239], [5.597, 9.895, 21.499], [5.59, 1.923, 21.696], [9.284, 7.274, 18.66], [9.093, 8.648, 23.082], [7.339, 6.059, 21.983], [0.924, 8.825, 18.402], [3.704, 3.021, 16.355], [3.839, 0.81, 21.978], [7.33, 4.692, 23.459], [2.096, 9.895, 21.495], [8.072, 5.534, 17.457], [5.586, 3.398, 23.084], [7.053, 0.711, 19.764], [0.297, 10.802, 19.914], [8.529, 9.632, 15.857], [9.08, 4.647, 21.501], [7.344, 7.5, 23.51], [2.086, 4.645, 21.499], [5.587, 9.701, 19.376], [0.332, 4.692, 23.455], [3.835, 4.695, 23.456], [6.55, 9.408, 15.228], [10.008, 5.904, 15.047], [10.265, 0.366, 15.52], [9.56, 6.576, 16.663], [3.311, 8.519, 16.565], [1.602, 3.087, 18.404], [7.966, 7.74, 16.511], [9.481, 2.825, 18.044], [7.316, 2.33, 14.818], [1.907, 9.644, 14.447], [3.729, 8.665, 19.418], [10.107, 5.093, 12.595], [7.31, 7.205, 18.208], [2.311, 0.48, 17.561], [5.796, 2.792, 17.942], [10.481, 5.009, 17.525], [4.958, 9.574, 16.167], [7.556, 3.468, 19.52], [4.889, 4.321, 16.142], [10.44, 2.038, 14.744], [3.369, 4.898, 13.182], [7.566, 1.204, 16.227], [3.191, 9.822, 13.262], [4.061, 6.128, 12.074], [5.279, 5.536, 17.632]]}, "run_times": ["melt and quench of 2 cells with the learned potential PET-MAD, 64 runs (168 atoms): 2,288 to 5,323 s each on 4 vCPUs (AMD EPYC, Intel Xeon).", "r²SCAN relaxation, 128 runs (168 atoms): 71 to 881 s each on 16 vCPUs (AMD EPYC, Intel Xeon).", "HSE06 single point, 4 runs (168 atoms): 429 to 846 s each on 16 vCPUs (AMD EPYC, Intel Xeon)."]}